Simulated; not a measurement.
{"formula": "MnNiRhSn", "space_group": "I-4m2", "property": "Bader charges", "method": {"name": "r²SCAN, with Bader's analysis of the density", "program": "our DFT code", "known_error": "In our tests on over 100 crystals, our DFT code's and VASP's mean charges of an element differed by 0.01 e in the median, and by about 0.3 e at most, in perchlorates, where our DFT code's match a calculation with all the electrons."}, "notes": ["A Bader charge is not an oxidation state: in a salt it's usually smaller, and in an alloy it also counts how the atoms share the space.", "Our own script averages the atoms' charges, and gives any maximum of the density on a bond between two like atoms of a non-metal or metalloid to those atoms.", "Electrons between the atoms, as in an electride, count as an atom's unless the density has a maximum there.", "The values leave out spin–orbit coupling.", "The remaining notes are on the crystal's structure and ground state.", "r²SCAN can give a metal moments that are too large, or that the real one lacks, and can choose the wrong order."], "values": {"mean_charges_e": {"Mn": 0.76, "Ni": -0.26, "Rh": -0.93, "Sn": 0.43}, "mean_basin_volumes_Å3": {"Mn": 11.1, "Ni": 13.1, "Rh": 17.9, "Sn": 16.3}}, "structure": {"cell": {"a": 4.149, "c": 6.783}, "sites": [["Mn", "2a", 0, 0, 0], ["Ni", "2c", 0, 0.5, 0.25], ["Rh", "2d", 0, 0.5, 0.75], ["Sn", "2b", 0, 0, 0.5]], "relaxed_in": "r²SCAN", "starting_structure": "a calculated one from the Alexandria database"}, "ground_state": {"method": "r²SCAN", "program": "our DFT code", "energy_above_hull_meV_per_atom": 37, "magnetic_order": "ferromagnetic"}, "run_times": {"this_property": ["Our DFT code, r²SCAN single point with Bader charges (4 atoms, 3,888 k-points, spin-polarised): 3.0 min on 4 vCPUs (Intel Xeon)."]}}